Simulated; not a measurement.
{"material": "amorphous Si₈₁Y₁₃La₆ oxide", "nominal_atomic_percent": {"La": 2.07, "O": 65.58, "Si": 27.88, "Y": 4.48}, "how_its_cells_were_made": "The learned potential PET-MAD-S 1.6 cooled 6 melts of about 99 atoms (starting temperature 3800 to 4300 K) at 84 to 96 K/ps, with its pressure corrected to DFT's, to 45% of their starting temperature, and then to 300 K in a few ps. VASP, in r²SCAN+rVV10 without spin, then relaxed each glass's atoms and volume at 0 K. Springs kept the hot anions from pairing. So fast a quench leaves more disorder than a real glass has, and the composition may really crystallise or unmix.", "cells": 6, "density": {"method": "The volume that VASP's r²SCAN+rVV10 gave after the learned potential's quench.", "known_error": "It was 4% from the measured density (root mean square) in 45 oxide glasses and dense films.", "g_per_cm3": 2.91}, "thermal_conductivity": {"method": "Calculated by the harmonic theory of Allen and Feldman, in r²SCAN+rVV10 without spin, by our plane-wave PAW DFT code. That relaxed each cell's atoms again at its volume, to 0.003 eV/Å, and found its force constants by perturbation theory, at 500 eV and Γ. They were interpolated to 4×4×4 wavevectors, with the long-ranged forces of the Born charges. A mode's diffusivity sums its couplings to the others by the heat flux, and we gave that sum's delta function a Gaussian's standard deviation of 1.4 to 1.5 meV, which is four spacings of the lower half of the modes. The modes have Bose–Einstein statistics, and the structure is frozen at every temperature. Anharmonicity, the long free paths of sound waves, any electrons' heat and a film's interfaces are left out.", "known_error": "It usually reads low, and it failed its check on films. For about 55 bulk oxide glasses at room temperature, it gave a median 0.8 of the measured value, and 0.65 to 1.1 for eight in ten. About a quarter of those were measured as diffusivities, which we multiplied by our own heat capacities. For 19 oxide and nitride films the median was 0.8 too, but that range was 0.5 to 1.6, and it predicted the changes between one laboratory's films no better than assuming none. In–Zn and In–Ga–Zn oxides read 0.45 to 0.75, and no oxide of Hf or Zr could be checked. Other temperatures are nearly unchecked, and the cold values can be much lower still, as Si₃N₄'s was at 100 K.", "numerical_tests": "In tests on three to fourteen oxide cells each, other k-points, a higher cutoff or HSE06 moved the value at 300 K by under 2%. Twice the atoms moved Al₂O₃'s by 2%, and SiO₂'s by −1 ± 8%. VASP's force constants, with our own sum, agreed within 3% in two cells.", "at_300_k_w_per_m_k": 0.755, "its_standard_error_over_the_cells": 0.02, "by_cell_at_300_k_w_per_m_k": {"1": 0.742, "2": 0.732, "3": 0.817, "4": 0.727, "5": 0.79, "6": 0.72}, "thermal_diffusivity_at_300_k_mm2_per_s": 0.418, "by_temperature_w_per_m_k": {"100 K": 0.392, "150 K": 0.532, "200 K": 0.629, "250 K": 0.7, "300 K": 0.755, "400 K": 0.831, "500 K": 0.879, "600 K": 0.911}}, "minimum_thermal_conductivity": {"method": "Cahill and Pohl's formula, for comparison, with the speeds of sound from Voigt's averages of VASP's r²SCAN+rVV10 elastic constants. For those a learned potential proposed how the ions follow a strain.", "known_error": "For about 75 oxides and nitrides, the value at 300 K was a median 1.0 times the measured one, and 0.7 to 1.6 for eight in ten. Such cells' Young's moduli average about a fifth under the measured ones, so the speeds are probably a tenth low.", "longitudinal_and_transverse_speeds_km_per_s": [5.19, 3.04], "at_300_k_w_per_m_k": 0.95, "at_high_temperature_w_per_m_k": 1.1}, "thermodynamics": {"method": "Our harmonic sums over the same r²SCAN+rVV10 modes of our DFT code, at constant volume.", "known_error": "They weren't checked against measurements. They leave out anharmonicity, expansion, the glass transition and the configurational entropy.", "heat_capacity_j_per_g_k": {"100 K": 0.239, "150 K": 0.364, "200 K": 0.466, "250 K": 0.551, "300 K": 0.622, "400 K": 0.728, "500 K": 0.799, "600 K": 0.848}, "vibrational_entropy_at_300_k_j_per_k_and_mole_of_atoms": 15.6, "zero_point_energy_mev_per_atom": 96.9}, "vibrations": {"method": "Our sums over the same harmonic r²SCAN+rVV10 modes and Allen–Feldman diffusivities of our DFT code, with the cells pooled. A participation ratio is 1 where all atoms share a mode's energy equally.", "known_error": "They weren't checked against measurements. In four cells of various glasses, VASP's wavenumbers agreed within about 5 cm⁻¹ (root mean square). So small a cell describes the lowest band poorly, and overstates a localised mode's participation ratio.", "columns": ["per cent of the modes", "their mean diffusivity in mm²/s", "per cent of the conductivity at 300 K", "their mean participation ratio at Γ", "per cent of the infrared intensity at Γ, by the Born charges of every cell"], "by_wavenumber_per_cm": {"0 to 100": [7.4, 0.759, 21.3, 0.29, 0.4], "100 to 200": [13.3, 0.575, 28.1, 0.41, 1.7], "200 to 300": [12.4, 0.409, 17.4, 0.44, 2.8], "300 to 400": [12.8, 0.349, 13.6, 0.45, 5.2], "400 to 500": [12.1, 0.308, 9.9, 0.44, 10.8], "500 to 600": [6.0, 0.199, 2.7, 0.34, 3.1], "600 to 700": [4.5, 0.22, 1.8, 0.33, 2.7], "700 to 800": [5.9, 0.249, 2.1, 0.29, 4.4], "800 to 900": [5.0, 0.122, 0.7, 0.17, 7.7], "900 to 1000": [5.4, 0.107, 0.5, 0.12, 18.4], "1000 to 1100": [8.5, 0.205, 1.1, 0.21, 29.4], "1100 to 1200": [5.6, 0.274, 0.7, 0.18, 12.1], "1200 to 1300": [1.1, 0.151, 0.1, 0.05, 1.3]}}, "dielectric_response": {"method": "Perturbation theory in r²SCAN+rVV10 by our DFT code, on a shifted 2×2×2 mesh, with the ions' part from the harmonic modes at Γ. One soft mode can dominate that part in a cell, so these are medians over every cell.", "known_error": "These weren't themselves checked against measurements. In 356 oxide cells both constants were a median 2% above those of a method in VASP, whose static constant erred by about 25% against measured oxides. That one was 1.6 to 1.8 times too high for five of nine films with much La or Zr, and only 0.4 to 0.6 of the four highest measured constants, those of Nb₂O₅, SrTa₂O₆, LaLuO₃ and a bismuth borate.", "electronic_dielectric_constant": 2.49, "static_dielectric_constant": 5.98, "mean_born_charges_e": {"La": 3.76, "O": -1.73, "Si": 3.23, "Y": 3.54}}, "run_times": ["r²SCAN+rVV10 relaxation, perturbation theory with a field and Allen–Feldman sums in our DFT code, 6 runs (99 to 101 atoms): 426 to 487 s each on 16 vCPUs (AMD EPYC)."]}